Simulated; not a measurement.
{"formula": "MgNi2O4", "space_group": "P-1", "property": "orbital make-up of the electronic states", "method": {"name": "r²SCAN+U (U = 2.4 eV on Ni), with Löwdin's projections of the states", "program": "our DFT code", "known_error": "In our tests on eleven compounds of Cr to Ni, VASP's U, which acts on other orbitals than our DFT code's, gave the d states 1 to 9 points more of the valence edge, in one made the lowest empty state another band's, and moved the d states' centre up by up to 0.4 eV and the anion's p down by up to 0.6 in the five where those were compared, while another choice of orbitals often changes a share by 10 to 60% of itself."}, "notes": ["Our DFT code projects the states on free atoms' orbitals, made orthogonal by Löwdin's method, and our own script averages over energy, so counts and shares are approximate.", "A shell's centre is the mean energy of the middle 80% of its filled states, over all its element's atoms, and its marks are the means around their 10% and 90% points. Its count includes its share of the bonds, so a formally empty shell has one too.", "What a shell has below the lowest energy that is counted, as in the 2s bands of N, O and F, is left out, so its count can be short.", "Energies are from the valence-band top, and states are counted down to −12 eV. A shell may have gaps between its marks, so its centre is a mean and needn't be a level. Weight in a distant band can pull a mark far out, and the centre too.", "The U lowers the filled states of the shell that it acts on and raises the empty ones, so these figures depend on its size.", "The shares of the highest filled and the lowest empty state are means over any states that are degenerate with them. Those within 0.3 eV can differ, since a flatter band nearby can outweigh that state.", "The rest of the states lies in shells that aren't named, such as most elements' outer s, or in no orbital, as between the atoms. Most metals' empty p shells aren't projected on, so their neighbours' counts and shares take in part of that weight.", "The remaining notes are on the crystal's structure and ground state.", "In our tests on oxides of divalent Mn or Ni, the gap in r²SCAN with a U was mostly too narrow, by up to 1.8 eV.", "r²SCAN+U can choose the wrong magnetic order, or give one to a crystal that really has none."], "caution": "The crystal's structure or ground state is in some doubt; see the notes after the results.", "values": {"filled_shells": {"Ni 3d": {"electrons_per_atom": 8.1, "centre_eV": -3.36, "lower_mark_eV": -5.7, "upper_mark_eV": -1.2}, "O 2p": {"electrons_per_atom": 5.0, "centre_eV": -3.4, "lower_mark_eV": -7.1, "upper_mark_eV": -0.9}}, "shares_within_0.3_eV_of_the_valence_band_top_percent": {"O 2p": 69, "Ni 3d": 29, "the rest": 2}, "shares_within_0.3_eV_of_the_conduction_band_bottom_percent": {"O 2p": 55, "Ni 3d": 41, "the rest": 4}, "shares_of_the_highest_filled_state_percent": {"O 2p": 72, "Ni 3d": 26, "the rest": 2}, "shares_of_the_lowest_empty_state_percent": {"O 2p": 53, "Ni 3d": 43, "the rest": 4}}, "structure": {"cell": {"a": 2.941, "b": 6.785, "c": 7.42, "alpha": 71.87, "beta": 88.53, "gamma": 78.7}, "sites": [["Mg", "2i", 0.1931, 0.0945, 0.1402], ["Ni", "2i", 0.0814, 0.3646, 0.7718], ["Ni", "2i", 0.3632, 0.8069, 0.5485], ["O", "2i", 0.0473, 0.3227, 0.2795], ["O", "2i", 0.2623, 0.0378, 0.6449], ["O", "2i", 0.343, 0.8026, 0.0597], ["O", "2i", 0.4414, 0.5995, 0.4271]], "relaxed_in": "r²SCAN+U (U = 2.4 eV on Ni)", "starting_structure": "a calculated one from the Alexandria database"}, "ground_state": {"method": "r²SCAN+U", "program": "our DFT code", "energy_above_hull_meV_per_atom": 125, "magnetic_order": "antiferromagnetic"}, "notes_on_the_results": {"notes": ["The remaining notes are on the crystal's structure and ground state.", "Another structure of this formula, one from our own calculations in space group Imma, lies 121 meV per atom below the crystal.", "The electrons with a U may settle in several states, and this is the lowest that a search found in this cell."]}, "run_times": {"this_property": ["Our DFT code, r²SCAN+U single point with density of states (28 atoms, 100 k-points, 720-point k-mesh for the density of states, spin-polarised): 4.0 min on 16 vCPUs (AMD EPYC)."]}}